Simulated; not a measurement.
{"formula": "Ca2N", "space_group": "Fd-3m", "property": "Bader charges", "method": {"name": "r²SCAN, with Bader's analysis of the density", "program": "our DFT code", "known_error": "In our tests on over 100 crystals, our DFT code's and VASP's mean charges of an element differed by 0.01 e in the median, and by about 0.3 e at most, in perchlorates, where our DFT code's match a calculation with all the electrons."}, "notes": ["A Bader charge is not an oxidation state: in a salt it's usually smaller, and in an alloy it also counts how the atoms share the space.", "Our own script averages the atoms' charges, and gives any maximum of the density on a bond between two like atoms of a non-metal or metalloid to those atoms.", "Electrons between the atoms, as in an electride, count as an atom's unless the density has a maximum there."], "caution": "The crystal's structure or ground state is in some doubt; see the notes after the results.", "values": {"mean_charges_e": {"Ca": 1.3, "N": -2.09}, "mean_basin_volumes_Å3": {"Ca": 17.1, "N": 23.0}, "electrons_outside_the_atoms_per_formula_unit": 0.52}, "structure": {"origin_choice": 2, "cell": {"a": 10.34}, "sites": [["Ca", "32e", 0.2348, 0.2348, 0.2348], ["N", "16c", 0, 0, 0]], "relaxed_in": "r²SCAN", "starting_structure": "a guess, made by putting other elements into another crystal's structure, and relaxing or resizing it with learned potentials"}, "ground_state": {"method": "r²SCAN", "program": "our DFT code", "energy_above_hull_meV_per_atom": 17, "magnetic_order": "none"}, "notes_on_the_results": {"notes": ["The density has maxima away from the nuclei, whose 0.52 electrons per formula unit belong to no atom.", "The basins leave out 17% of the cell, where the density is under 0.001 electrons per bohr³ or belongs to no atom.", "The remaining notes are on the crystal's structure and ground state.", "The crystal lies 17 meV per atom above another structure of this formula, a measured one (COD 2200084) in space group R-3m.", "The ground state's bands, in r²SCAN, touch or overlap only slightly, and that functional can close a real gap."]}, "run_times": {"this_property": ["Our DFT code, r²SCAN single point with Bader charges (12 atoms, 7×7×7 k-mesh): 21 s on 4 vCPUs (Intel Xeon)."]}}